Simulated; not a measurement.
{"formula": "Cs3KRu2O8", "space_group": "P-3m1", "property": "a calculation that gave no result", "of": {"calculation": "magnetocrystalline anisotropy", "settings": {"functional": "r2SCAN", "self-consistent": false}}, "method": {"name": "magnetocrystalline anisotropy, for the crystal as relaxed in r²SCAN", "program": "dft"}, "notes": ["The remaining notes are on the crystal's structure and ground state.", "r²SCAN can choose the wrong magnetic order, or give one to a crystal that really has none."], "caution": "The crystal's structure or ground state is in some doubt; see the notes after the results.", "structure": {"cell": {"a": 6.419, "c": 8.386}, "sites": [["Cs", "1a", 0, 0, 0], ["Cs", "2d", "1/3", "2/3", 0.3405], ["K", "1b", 0, 0, 0.5], ["Ru", "2d", "1/3", "2/3", 0.7859], ["O", "2d", "1/3", "2/3", 0.9941], ["O", "6i", 0.1854, 0.8146, 0.7041]], "relaxed_in": "r²SCAN", "starting_structure": "a calculated one from the Alexandria database"}, "ground_state": {"method": "r²SCAN", "program": "dft", "energy_above_hull_meV_per_atom": 1, "magnetic_order": "antiferromagnetic"}, "notes_on_the_results": {"notes": ["The anisotropy is not settled, since second variation couldn't be solved, and self-consistent runs alone aren't made for an order of so low a symmetry. The finest k-mesh has 24 points, with a smearing of 0.05 eV.", "The remaining notes are on the crystal's structure and ground state.", "Without a U, the gap in r²SCAN of a compound with moments on an open d shell can be several times too narrow.", "The ground state leaves out spin–orbit coupling, which is strong on Ru, and can change or remove the moments, and with them the order and any gap."]}, "run_times": {"this_calculation": ["r²SCAN single point with force-theorem magnetic anisotropy, stopped by an error (28 atoms, 24 k-points, spin-polarised): 52 s on 16 vCPUs (AMD EPYC).", "r²SCAN single point (28 atoms, 24 k-points, spin-polarised): 28 s on 16 vCPUs (Intel Xeon).", "pymatgen, Ewald sums of magnetic dipoles: 1 s on 4 vCPUs (AMD EPYC).", "Together these used 21 vCPU-minutes."]}}